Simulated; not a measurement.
{"formula": "CaPtAg", "space_group": "Cmcm", "property": "relaxed structure and formation energy", "method": {"name": "r²SCAN", "program": "our DFT code", "known_error": "On alloys and other crystals with few anions or none in our tests, it missed measured formation enthalpies by 0.05 eV per atom and volumes by 1.5% on average. Its competing phases and elements may have used any of our builds. Put on one zero, their energies agreed within 0.13 meV per atom in nine of ten, but about one magnetic run in fifty ended in another state."}, "notes": ["A learned potential took the relaxation's first steps, and DFT finished it. No distortion of lower symmetry was looked for, except any that an order of spins or orbitals brings, so the crystal may be unstable against one.", "The values with spin–orbit coupling rest on a further run, with no atom moved. All the others leave it out. In our tests on six compounds, our DFT code and VASP differed by 0.01 eV per atom on average in the coupling's effect on the formation energy.", "The hull is built from a list of measured and predicted phases of these elements, in the same method. Most of those were relaxed by a learned potential and then loosely by DFT, which in a few left the potential's cell as it was.", "In our tests the cohesive energies of 22 transition metals missed by 0.4 eV per atom on average, and a compound carries its elements' errors in proportion.", "The states at the Fermi level are averaged over about 0.1 eV.", "The formation energy is relative to fcc Ca, fcc Pt and fcc Ag.", "Our list of phases has no other structure of this formula, so none was compared."], "structure": {"cell": {"a": 4.474, "b": 9.958, "c": 5.59}, "sites": [["Ca", "4c", 0, 0.2968, 0.25], ["Pt", "4c", 0, 0.5906, 0.25], ["Ag", "4a", 0, 0, 0]], "relaxed_in": "r²SCAN", "before_relaxation": {"source": "a calculated one from the Alexandria database", "space_group": "Cmcm", "cell": {"a": 4.509, "b": 10.005, "c": 5.654}, "sites": [["Ca", "4c", 0, 0.2975, 0.25], ["Pt", "4c", 0, 0.5918, 0.25], ["Ag", "4a", 0, 0, 0]]}}, "values": {"formation_energy_eV_per_atom": -0.619, "energy_above_hull_meV_per_atom": 64, "cohesive_energy_eV_per_atom": 4.16, "band_gap_eV": 0.0, "states_at_fermi_level_per_eV_per_atom": 0.3, "unenhanced_sommerfeld_coefficient_mJ_per_K2_per_mol_of_atoms": 0.7, "density_g_per_cm3": 9.15, "volume_Å3_per_atom": 20.75, "magnetic_order": "none", "formation_energy_with_spin_orbit_eV_per_atom": -0.581, "band_gap_with_spin_orbit_eV": 0.0, "states_at_fermi_level_with_spin_orbit_per_eV_per_atom": 0.31, "dimensions_of_bonding": 3, "is_polar": false, "nearest_neighbours_Å": {"Pt–Ag": 2.79, "Ca–Pt": 2.93}, "neighbours": {"Ca": "5 Pt (1 at 2.93, 2 at 3.01 and 2 at 3.04 Å), 6 Ag (2 at 3.27 and 4 at 3.32 Å) and 4 Ca at 3.70 Å", "Pt": "4 Ag at 2.79 Å, 5 Ca (1 at 2.93, 2 at 3.01 and 2 at 3.04 Å) and 2 Pt at 3.33 Å", "Ag": "4 Pt at 2.79 Å, 2 Ag at 2.80 Å and 6 Ca (2 at 3.27 and 4 at 3.32 Å)"}, "lowest_mixture_of_other_formulas": [{"formula": "Ca2Pt2Ag", "space_group": "Immm", "share_of_atoms": 0.833, "formation_energy_eV_per_atom": -0.82, "structure_is_by_analogy": true}, {"formula": "Ag", "share_of_atoms": 0.167}], "energy_above_that_mixture_meV_per_atom": 64}, "notes_on_the_results": {"notes": ["No lower state came from starting with parallel spins."]}, "run_times": {"relaxation_and_ground_state": ["The learned potential PET-MAD, first guess at the structure, which DFT may not use (6 atoms): 12 s on 4 vCPUs (AMD EPYC).", "Our DFT code, r²SCAN single point, 5 runs (6 atoms): from 9 s (300 k-points, light settings) to 27 s (756 k-points) on 4 vCPUs (Intel Xeon), summing to 81 s.", "Our DFT code, r²SCAN relaxation (6 atoms, 320 k-points, 5 steps): 27 s on 4 vCPUs (Intel Xeon).", "Our DFT code, r²SCAN relaxation (6 atoms, 756 k-points, 5 steps): 38 s on 16 vCPUs (Intel Xeon).", "Our DFT code, r²SCAN single point with band energies (6 atoms, 384 k-points, bands at 302 k-points): 9 s on 16 vCPUs (Intel Xeon).", "Our DFT code, r²SCAN single point with density of states (6 atoms, 162 k-points, 1,296-point k-mesh for the density of states): 17 s on 4 vCPUs (Intel Xeon).", "Our DFT code, r²SCAN+SOC single point with density of states (6 atoms, 162 k-points, 1,296-point k-mesh for the density of states): 42 s on 16 vCPUs (Intel Xeon).", "Together these used 33 vCPU-minutes."]}}